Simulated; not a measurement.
{"formula": "Pr4Bi3", "space_group": "I-43d", "property": "surface energy and work function", "of": {"face": "(1 0 0)", "termination": "half a plane of Bi, with 2 Pr at 0.69 Å beneath it as cut"}, "method": {"name": "r²SCAN+rVV10 on a slab", "program": "our DFT code", "known_error": "In our r²SCAN tests on four faces of Fe and Ni, work functions were 0.25 to 1.0 eV too low, and Fe's mean surface energy matched measurement; other magnets' are untested."}, "notes": ["The slab was started in the crystal's magnetic order, and no other was tried at the face.", "The surface stress is rough: in our test on one face of a metal, it went from 0.8 to 1.9 N/m with the mesh and the thickness.", "The cut leaves half of one plane on each side, and a face that ends in a whole plane can have very different values.", "The cut breaks 16.9 Pr–Bi (3.24 to 3.50 Å) and 4.2 Pr–Pr (3.75 Å) bonds per nm², for the two new faces together.", "The slab is bare and stoichiometric. A learned potential (PET-OMat) chose its cut and starting positions, from which r²SCAN+rVV10 relaxed it. A reconstruction may have been missed, and no other thickness was tried.", "The values leave out spin–orbit coupling.", "The remaining notes are on the crystal's structure and ground state.", "Pr is calculated as trivalent, with its 4f electrons held in the core, so their moment and levels are left out. Its PAW file is pslibrary's, regenerated with an added f projector that was set by agreement with VASP.", "The ground state's values with spin–orbit coupling are our DFT code's without it, plus the changes that VASP finds in r²SCAN, since our DFT code can't add it with our PAW files that hold 4f electrons in the core."], "caution": "The crystal's structure or ground state is in some doubt; see the notes after the results.", "structure": {"cell": {"a": 9.72}, "sites": [["Pr", "16c", 0.0708, 0.0708, 0.0708], ["Bi", "12a", 0.375, 0, 0.25]], "relaxed_in": "r²SCAN+rVV10", "starting_structure": "a calculated one from the Materials Project", "slab": {"atoms": 42, "thickness_A": 14.6, "surface_cell": {"a": 9.72, "b": 9.72, "gamma": 90.0}}}, "values": {"surface_energy_J_per_m2": 1.0, "work_function_eV": 3.37, "tensile_surface_stress_averaged_over_directions_N_per_m": 0.3, "outer_atoms_move_out_from_slab_middle_A": {"Bi": -0.09}}, "ground_state": {"method": "r²SCAN+rVV10", "program": "our DFT code", "energy_above_hull_meV_per_atom": 23, "magnetic_order_without_4f_moments": "ferromagnetic"}, "notes_on_the_results": {"notes": ["Another cut of this face gives 0.97 J/m², as the mean of its two sides.", "Another cut of this face gives 0.93 J/m², as the mean of its two sides.", "The remaining notes are on the crystal's structure and ground state.", "DFT often gives a metal weak moments, outside its 4f shells, that the real one lacks, so this one's may not be real. In the real crystal, ordered 4f spins can induce such weak moments, and set their order."]}, "run_times": {"this_property": ["The learned potential PET-OMat, first guess at the structure, which DFT may not use (14 atoms): 11 s on 4 vCPUs (Intel Xeon).", "The learned potential PET-OMat, screening and relaxations of candidate slabs, 3 runs (at most 96 atoms): from 50 s (1 face) to 1.9 min (8 faces) on 16 vCPUs (AMD EPYC), summing to 3.9 min.", "Our DFT code, r²SCAN+rVV10 relaxation in a fixed cell, 5 runs (spin-polarised, cell with vacuum): from 3.3 min (28 atoms, 25 k-points, 6 steps) to 19 min (42 atoms, 16 k-points, 5 steps) on 16 vCPUs, summing to 41 min.", "Our DFT code, r²SCAN+rVV10 relaxation in a fixed cell, 3 runs (spin-polarised, cell with vacuum): from 7.1 min (84 atoms, 8 k-points, 6 steps) to 22 min (84 atoms, 9 k-points, 6 steps) on 32 vCPUs, summing to 38 min.", "Our DFT code, r²SCAN+rVV10 single point, 13 runs (spin-polarised): from 2.7 min (14 atoms, 504 k-points) to 17 min (42 atoms, 36 k-points, cell with vacuum) on 16 vCPUs, summing to 1.8 h.", "Our DFT code, r²SCAN+rVV10 single point, 3 runs (84 atoms, spin-polarised, cell with vacuum): from 6.3 min (18 k-points) to 11 min (16 k-points) on 32 vCPUs, summing to 23 min.", "Together these used 74 vCPU-hours.", "These runs were for 8 cuts of its faces together."]}}